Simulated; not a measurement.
{"formula": "LaPd5", "space_group": "P6/mmm", "property": "phonon-limited electrical resistivity", "method": {"name": "Harmonic phonons and their coupling to the electrons by linear response in r²SCAN, without spin–orbit coupling, and then the Boltzmann equation, whose result our own script scales to the converged plasma energy", "program": "dft", "known_error": "In our tests it gave 0.35 to 1.6 times the measured resistivities of 37 compounds, and typically 0.85 times."}, "notes": ["The mesh of phonons stands for a supercell 16 Å wide. The electrons' smearing of 0.4 eV, with which the phonons were calculated, can hide a weak charge-density wave. For the sums over the Fermi surface, the phonons and their coupling were interpolated onto a much denser mesh.", "The resistivity that is given without an axis is the inverse of the conductivity's mean over directions, the mean free path is a mean too, and the plasma energy a root mean square.", "In our tests on 20 superconductors, λ in r²SCAN was typically 1.5 times the value inferred from experiment."], "caution": "Some of these results are doubtful; see the notes after them.", "structure": {"cell": {"a": 5.346, "c": 4.465}, "sites": [["La", "1a", 0, 0, 0], ["Pd", "2c", "1/3", "2/3", 0], ["Pd", "3g", 0.5, 0, 0.5]], "relaxed_in": "r²SCAN", "starting_structure": "a measured one from the Crystallography Open Database"}, "values": {"resistivity_300K_microohm_cm": 48, "resistivity_by_axis_300K_microohm_cm": {"a": 52, "c": 42}, "resistivity_rise_300K_percent_per_K": 0.34, "resistivity_77K_microohm_cm": 10, "resistivity_of_8nm_wire_along_best_of_three_axes_300K_microohm_cm": 50, "current_weighted_mean_free_path_300K_nm": 3.4, "drude_lifetime_300K_fs": 6.3, "electronic_thermal_conductivity_by_wiedemann_franz_300K_W_per_m_K": 15, "plasma_energy_eV": 4.0, "plasma_energy_by_axis_eV": {"a": 3.7, "c": 4.6}, "root_mean_square_fermi_speed_1e6_m_per_s": 0.31, "states_of_both_spins_at_fermi_level_per_eV_per_atom": 1.17, "electron_phonon_coupling_lambda": 0.7, "transport_electron_phonon_coupling": 0.79, "phonon_energy_below_which_half_of_the_transport_coupling_lies_meV": 7.4, "phonon_energy_below_which_half_of_the_resistivity_at_77K_lies_meV": 6.7}, "ground_state": {"method": "r²SCAN", "program": "dft", "energy_above_hull_meV_per_atom": 0, "magnetic_order": "none"}, "notes_on_the_results": {"notes": ["The density of states is averaged over much less than 0.1 eV, and a mean over that range differs from it.", "In μΩ cm, the resistivity is 1207 times the transport coupling, λ_tr, over the square of the plasma energy in eV, times 0.99 for how fully 300 K excites the phonons, and times 0.82 for the rest: the current favours the states that scatter least, and the bands change within kT of the Fermi level. The rise with temperature and the value at 77 K are by Ziman's formula, which at 77 K lay 10 to 80% above the full Boltzmann equation in our tests.", "The wire is a square one along c, the best of three directions at right angles, whose walls scatter every electron diffusely. Wires in other directions may differ: in our two tests on cubic metals, they gave up to 7% more in NiAl, and about twice as much in ReO₃.", "The mean free path isn't scaled to the converged plasma energy, and its convergence with the mesh for the Fermi surface wasn't checked. With an eighth of the points on the mesh for the Fermi surface, the resistivity comes out within 1%, and the wire's differs by 1%. The density of states on the mesh for the Fermi surface is 4% below the converged one, so λ is probably about as much too low. The figure that is given for the states at the Fermi level is the converged one, and not the mesh's. There were 3 runs, in which the phonons' mesh, the k-points and the Fermi surface's mesh stood for supercells of the following widths. At 13, 27 and 81 Å, a calculated phonon was imaginary, at 1.8i meV, and λ was 0.73. At 13, 40 and 81 Å, λ was 0.70. The run at 16, 48 and 96 Å gave this result. Since another run had very soft or imaginary phonons, the crystal may be nearly unstable, and the result is rougher than usual. At q = (0.5, 0, 0) and q = (0.5, 0, 0.5) in the reciprocal axes of the cell that is given, where a distortion would double the primitive cell, the phonons are merely interpolated, so an instability there could be missed.", "The Fermi level lies on a narrow peak, where the density of states is 54% above its mean over about 0.2 eV either way. The smeared phonons don't feel that peak, and scattering would wash it out, so λ may be too high. Spin fluctuations are left out, and if they are strong here they would add to the resistivity."]}, "run_times": {"this_property": ["r²SCAN single point, 2 runs (6 atoms): 2 s (5×5×5 k-mesh) and 7 s (891 k-points) on 4 vCPUs (AMD EPYC 9R45).", "r²SCAN relaxation (6 atoms, 441 k-points, 4 steps): 13 s on 4 vCPUs (Intel Xeon Platinum 8488C).", "r²SCAN DFPT electron–phonon coupling with its ground state, Boltzmann resistivity and Eliashberg equations, 3 runs (6 atoms): from 4.6 min (6×6×6 k-mesh, 3×3×3 q-mesh, 18×18×18 fine k- and q-mesh) to 8.5 min (972 k-points, 36-point q-mesh, 7,776-point fine k- and q-mesh) on 60 vCPUs (Intel Xeon), summing to 18 min.", "Together these used 19 vCPU-hours."]}}